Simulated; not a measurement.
{"film": "amorphous InGaZnO₄ of low density (5.53 g/cm³)", "defect": "one added H", "method": "Plane-wave PAW DFT in VASP 6.6.1, with the potentials In_d, Ga_d_GW, Zn, O and H, at 450 eV, in a periodic amorphous cell of about 72 metal atoms, made self-consistent at the one k-point (¼, ¼, ¼). Each run begins with a rough one in PBEsol, which in a charged cell gives a BRMIX warning, as it starts from neutral atoms. Every run is a single point at a structure that r²SCAN relaxed in our DFT code, in a cell that a learned potential had quenched. A defect's structure is a minimum from a search about one site. It needn't be the lowest there, nor its charge the stable one. The cell has one defect for about 100 O, and a uniform background cancels any charge. Its O are matched to the perfect film's by the least movement, which also names any vacant site, and a distance from the defect is from the nearest of that site and its H. r²SCAN and LAK are meta-GGAs, and HSE06 is a screened hybrid. A hyperfine coupling, as ESR or ENDOR sees it, is between the cell's one unpaired electron and a nucleus, with the atoms at rest, scalar relativity and no spin–orbit coupling. It has an isotropic (Fermi contact) part and a dipolar one, and its principal values include both. The core's polarisation is included for O, and left out for the metals. The nuclear g-factors are 5.586 for ¹H, −0.758 for ¹⁷O, 1.231 for ¹¹⁵In, 1.344 for ⁶⁹Ga and 0.350 for ⁶⁷Zn, from PySCF's table. An atom's spin is that within its own sphere, so the atoms' spins add up to less than one, and H's small sphere holds only about 37% of a neutral H atom's. The spread is the share of the atoms over which the spin lies, by the participation ratio of their spins' sizes. The pattern's standard deviation is that in field of all the ESR lines together, resolved splittings included, from the couplings of all the cell's In, Ga and H, taken as those isotopes, over all directions, at a g of 2 and in a much greater field. It isn't one line's width, and where one nucleus gives most of it, ESR may see separate lines. In, Ga and Zn count as bonded to O within 2.65, 2.35 and 2.5 Å, and to H within 2.45, 2.2 and 2.25, and H to O within 1.3.", "film's_making": "The film is modelled by 8 cubic, periodic and stoichiometric cells of 168 atoms, with no surface and no hydrogen of their own. A learned potential cooled each from a melt, at 10 K/ps from 1,900 to 700 K, in a swollen box that it then released, which left it less dense, with wider voids. r²SCAN relaxed the cells to zero pressure, though a cube keeps a shear stress of about 1 GPa, and aged them: it put a vacancy (neutral, and +2) or a proton at each O, or a hydride beside each metal atom, relaxed, undid that and relaxed again, and kept any form that was over 0.04 eV lower with no O–O or metal–metal bond. A wider search can still find lower ones. A sputtered or ALD film isn't made so, and its structure may differ.", "known_errors": "Such a form is almost never the stable one, and many sites have none. Of about 2,100, 99% lay over the mean of the two neighbouring charges in HSE06, and a neutral H atom by 1.7 to 3.2 eV. In eight small radicals in r²SCAN, each element's largest principal values were on average within 3% of those of PySCF with all electrons. In another, whose spin lies in a p orbital of O, r²SCAN's isotropic part there was 50% too large, and HSE06's 4%. At a Zn with spin in its d shell, the core's term that is left out can exceed the isotropic coupling. In six defects' cells in r²SCAN, four k-points moved the largest isotropic coupling by at most 3%, though in three the gap closed, so a larger cell, which wasn't tried, might not hold the electron so. LAK's and HSE06's values are at r²SCAN's structure, and would differ at their own. No second code has repeated a film.", "lab_check": "Against the largest principal values at ten nuclei, of interstitial Zn in ZnSe, H in CaF₂, muonium in MgO and the radicals ZnH, GaO and InO, HSE06's median miss was 5%, with eight within 30%, which passes our bars of 15% and three quarters. r²SCAN's was 5%, and LAK's 6%. But the only Ga and In among them, in GaO and InO, were 46 and 68% too small in HSE06, 30 and 44% in r²SCAN, and 10 and 12% in LAK. We found no measured coupling of a vacancy, or in a film.", "series": "Hyperfine couplings: added H atoms in amorphous InGaZnO₄ of low density (5.53 g/cm³)", "cell": {"name": "cell 4, site 114", "atoms_with_no_defect": "In24 Ga24 Zn24 O96", "side_Å": 13.16, "film's_density_g/cm³": 5.53}, "charge": "0", "hydrogen_is": "H on metal", "about_this_form": ["This form is a minimum in r²SCAN, but not in HSE06. Relaxing it in HSE06 in our DFT code led to another structure, with a move of 2.2 Å and a formation energy about 2.3 eV lower, whose highest electron lies in the conduction band. All values here, HSE06's included, are at r²SCAN's structure."], "electrons": "one fewer than O²⁻, OH⁻, H⁻ and H₂ need, as with a neutral H atom or a hole on O", "spin's_spread": {"r²SCAN": 0.055, "LAK": 0.056, "HSE06": 0.042}, "atom_with_the_most_spin_in_its_sphere": {"r²SCAN": "H 168", "LAK": "H 168", "HSE06": "H 168"}, "nuclei,_which_are_any_H_and_the_atoms_with_the_most_spin_or_contact_density": [{"nucleus": "¹H of atom 168", "neighbours_(and_how_many_O_each_metal_has)": "Zn at 1.78 Å (4 O), Zn at 1.80 Å (4 O); nearest O at 2.46 and 2.51 Å", "spin_in_s,_p_and_d": {"r²SCAN": "0.192 0.001 0.000", "LAK": "0.189 0.000 0.000", "HSE06": "0.233 0.000 0.000"}, "isotropic_coupling_MHz": {"r²SCAN": 746, "LAK": 727, "HSE06": 886}, "principal_values_MHz": {"r²SCAN": [745, 747, 748], "LAK": [725, 727, 728], "HSE06": [884, 886, 887]}}, {"nucleus": "¹⁷O of atom 78", "neighbours_(and_how_many_O_each_metal_has)": "Ga at 1.82 Å (4 O), Zn at 1.94 Å (4 O), Zn at 2.00 Å (4 O), Zn at 2.27 Å (4 O)", "from_the_defect_Å": 2.47, "in_the_perfect_film": "Ga at 1.84 Å (4 O), Zn at 1.97 Å (4 O), Zn at 2.01 Å (4 O), Zn at 2.14 Å (4 O)", "moved_from_there_Å": 0.19, "spin_in_s,_p_and_d": {"r²SCAN": "0.004 0.098 0.000", "LAK": "0.004 0.102 0.000", "HSE06": "0.005 0.100 0.000"}, "isotropic_coupling_MHz": {"r²SCAN": -28.0, "HSE06": -31.4}, "principal_values_MHz": {"r²SCAN": [-8.9, -9.0, -66.0], "LAK": [-12.1, -12.3, -67.8], "HSE06": [-11.9, -12.0, -70.3]}}, {"nucleus": "¹⁷O of atom 119", "neighbours_(and_how_many_O_each_metal_has)": "Ga at 1.83 Å (4 O), Zn at 1.90 Å (4 O), Zn at 1.92 Å (5 O)", "from_the_defect_Å": 2.51, "in_the_perfect_film": "Ga at 1.83 Å (4 O), Zn at 1.88 Å (4 O), Zn at 1.90 Å (5 O)", "moved_from_there_Å": 0.07, "spin_in_s,_p_and_d": {"r²SCAN": "0.002 0.064 0.000", "LAK": "0.002 0.066 0.000", "HSE06": "0.003 0.062 0.000"}, "isotropic_coupling_MHz": {"r²SCAN": -15.4, "HSE06": -16.1}, "principal_values_MHz": {"r²SCAN": [-2.9, -3.2, -40.1], "LAK": [-5.4, -5.6, -41.7], "HSE06": [-3.8, -4.1, -40.2]}}, {"nucleus": "⁶⁷Zn of atom 49", "neighbours": "O at 1.90, 2.00, 2.02 and 2.11 Å; H at 1.78 Å; nearest metal Ga at 2.83 Å", "from_the_defect_Å": 1.78, "in_the_perfect_film": "O at 1.88, 2.01, 2.02 and 2.06 Å; nearest metal Ga at 2.81 Å", "moved_from_there_Å": 0.24, "spin_in_s,_p_and_d": {"r²SCAN": "-0.012 -0.005 0.082", "LAK": "-0.013 -0.007 0.088", "HSE06": "-0.013 -0.003 0.071"}, "isotropic_coupling_MHz": {"r²SCAN": -55.0, "LAK": -53.6, "HSE06": -59.2}, "principal_values_MHz": {"r²SCAN": [-37.3, -57.2, -70.6], "LAK": [-35.0, -55.7, -70.1], "HSE06": [-41.8, -62.7, -73.2]}}, {"nucleus": "⁶⁷Zn of atom 57", "neighbours": "O at 1.93, 1.93, 2.15 and 2.27 Å; H at 1.80 Å; nearest metal Zn at 2.96 Å", "from_the_defect_Å": 1.8, "in_the_perfect_film": "O at 1.91, 1.91, 2.14 and 2.20 Å; nearest metal Zn at 2.96 Å", "moved_from_there_Å": 0.17, "spin_in_s,_p_and_d": {"r²SCAN": "-0.005 0.018 0.045", "LAK": "-0.005 0.017 0.046", "HSE06": "-0.004 0.021 0.040"}, "isotropic_coupling_MHz": {"r²SCAN": -23.6, "LAK": -23.1, "HSE06": -23.4}, "principal_values_MHz": {"r²SCAN": [-6.1, -30.8, -33.7], "LAK": [-5.4, -30.2, -33.6], "HSE06": [-5.6, -31.6, -33.0]}}, {"nucleus": "⁶⁷Zn of atom 63", "neighbours": "O at 1.87, 1.94, 1.95 and 2.06 Å; nearest metal Ga at 2.87 Å", "from_the_defect_Å": 3.35, "in_the_perfect_film": "O at 1.88, 1.97, 1.97 and 2.07 Å; nearest metal Ga at 2.87 Å", "moved_from_there_Å": 0.07, "spin_in_s,_p_and_d": {"r²SCAN": "-0.001 0.000 0.009", "LAK": "-0.002 0.000 0.010", "HSE06": "-0.001 0.000 0.004"}, "isotropic_coupling_MHz": {"r²SCAN": -6.3, "LAK": -6.7, "HSE06": -5.4}, "principal_values_MHz": {"r²SCAN": [-3.9, -7.0, -8.0], "LAK": [-4.1, -7.5, -8.6], "HSE06": [-4.2, -6.0, -6.1]}}, {"nucleus": "⁶⁷Zn of atom 66", "neighbours": "O at 1.94, 1.99, 2.01 and 2.02 Å; nearest metal Zn at 2.92 Å", "from_the_defect_Å": 2.48, "in_the_perfect_film": "O at 1.94, 1.98, 2.00 and 2.02 Å; nearest metal Zn at 2.94 Å", "moved_from_there_Å": 0.03, "spin_in_s,_p_and_d": {"r²SCAN": "-0.002 -0.002 0.004", "LAK": "-0.002 -0.002 0.004", "HSE06": "-0.002 -0.002 0.003"}, "isotropic_coupling_MHz": {"r²SCAN": -6.4, "LAK": -6.1, "HSE06": -7.5}, "principal_values_MHz": {"r²SCAN": [-5.5, -6.4, -7.2], "LAK": [-5.2, -6.1, -6.8], "HSE06": [-6.8, -7.5, -8.2]}}], "ESR_pattern's_standard_deviation_mT": {"whole": {"r²SCAN": 13.5, "LAK": 13.2, "HSE06": 15.9}, "without_the_nucleus_that_adds_most": {"r²SCAN": 2.4, "LAK": 2.6, "HSE06": 2.0}}, "run_times": ["r²SCAN single point with spin, and hyperfine couplings, in VASP (169 atoms): 1,663 s on 16 vCPUs (Intel Xeon).", "LAK single point with spin, and hyperfine couplings, in VASP (169 atoms): 2,093 s on 16 vCPUs (AMD EPYC).", "HSE06 single point with spin, and hyperfine couplings, in VASP (169 atoms): 2,909 s on 32 vCPUs (AMD EPYC)."]}